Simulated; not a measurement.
{"formula": "Ba2MnTaO6", "space_group": "I4/mmm", "property": "lattice thermal conductivity", "of": {"temperature_K": 600}, "method": {"name": "the phonons' Boltzmann equation with three-phonon, four-phonon and isotope scattering but none by spins, and wave-like tunnelling between branches, on forces from r²SCAN+U", "program": "The DFT code, phono3py 4.13 and FourPhonon 1.3, with our own scripts for the force constants", "known_error": "In our test of r²SCAN near 300 K on 7 crystals with such strongly damped phonons, it was typically a factor of 1.4 from the measured value, and mostly too low. None of those was a metal or a magnet, or held hydrogen."}, "notes": ["The crystal is taken as perfectly ordered, and any mixing of its elements on one kind of site, as in a solid solution, would usually lower the conductivity, and greatly if their masses differ widely.", "The conductivity is a mean over directions, for the perfect lattice as it is at 0 K, whether or not that survives to this temperature.", "The force constants were fitted to the forces in 44 randomly displaced supercells, with Born charges found by perturbation theory with PBEsol+U, on the crystal as relaxed in that, with a U of 3.9 eV on Mn.", "The strongest bonds set the cubic forces' share, which says little of a loosely held atom.", "The carriers' medians are weighted by the heat that each mode carries, and that of the free path needn't be the product of the other two. These medians follow whichever modes still carry the heat, so more scattering can raise them.", "Branches are counted from the lowest at each wavevector.", "The phonons' mesh has 810 wavevectors, and a listed mode's share of the heat is that of all its equivalent wavevectors together. The modes nearest Γ also stand for the longer waves that the mesh misses, so their shares, and those of the lowest frequencies, depend on the mesh.", "Tunnelling between branches is in the conductivity, and is left out of the shares of the heat and of the medians.", "The heat capacity and the diffusivity too are the vibrations' alone.", "Wavevectors q are in the reciprocal axes of the conventional cell.", "The values leave out spin–orbit coupling.", "The remaining notes are on the crystal's structure and ground state.", "In our tests on oxides, the gap in r²SCAN with a U missed measured ones by 0.5 eV on average, and was about as often too wide as too narrow.", "r²SCAN+U can choose the wrong magnetic order, or give one to a crystal that really has none."], "caution": "Some of these results are doubtful; see the notes after them.", "structure": {"cell": {"a": 5.592, "c": 8.615}, "sites": [["Ba", "4d", 0, 0.5, 0.25], ["Mn", "2a", 0, 0, 0], ["Ta", "2b", 0, 0, 0.5], ["O", "4e", 0, 0, 0.2712], ["O", "8h", 0.2462, 0.2462, 0]], "relaxed_in": "r²SCAN+U (U = 1.7 eV on Mn)", "starting_structure": "a calculated one from the Materials Project"}, "values": {"conductivity_W_per_m_K": 3.4, "conductivity_by_axis_W_per_m_K": {"a": 3.8, "b": 3.8, "c": 2.8}, "isotopically_pure_conductivity_W_per_m_K": 3.4, "conductivity_in_100_nm_grains_W_per_m_K": 2.8, "conductivity_by_axis_within_one_100_nm_grain_W_per_m_K": {"a": 3.0, "b": 3.0, "c": 2.4}, "frequency_below_which_heat_is_carried_in_100_nm_grains_cm-1": {"50%": 92, "90%": 335}, "percent_of_heat_by_the_lowest_three_branches_in_100_nm_grains": 53, "lattice_thermal_diffusivity_mm2_per_s": 1.2, "isochoric_heat_capacity_MJ_per_m3_K": 2.9, "heat_carriers": {"median_free_path_nm": 11, "median_speed_km_per_s": 3.0, "median_lifetime_ps": 4.2, "percent_of_heat_capacity_that_carries_half_the_heat": 0.95}, "frequency_below_which_heat_is_carried_cm-1": {"50%": 74, "90%": 303}, "percent_of_heat_by_frequency_cm-1": {"0 to 50": 29, "50 to 100": 33, "100 to 150": 9, "150 to 200": 9, "200 to 250": 6, "250 to 300": 3, "300 to 350": 3, "350 to 400": 2, "over 400": 4}, "percent_of_heat_by_branch": {"1": 15, "2": 23, "3": 24, "4": 3, "5": 2, "6": 2, "7 to 30": 31}, "modes_that_carry_the_most_heat": [{"branch": 3, "at": "q = (1/9, 0, 0)", "equivalent_wavevectors": 4, "frequency_cm-1": 43, "speed_km_per_s": 6.3, "lifetime_ps": 20, "percent_of_heat": 6.9}, {"branch": 2, "at": "q = (1/9, 0, 0)", "equivalent_wavevectors": 4, "frequency_cm-1": 23, "speed_km_per_s": 3.5, "lifetime_ps": 37, "percent_of_heat": 4.0}, {"branch": 3, "at": "q = (1/9, 0, 1/5)", "equivalent_wavevectors": 8, "frequency_cm-1": 58, "speed_km_per_s": 5.6, "lifetime_ps": 7.0, "percent_of_heat": 3.7}, {"branch": 2, "at": "q = (1/9, 0, 1/5)", "equivalent_wavevectors": 8, "frequency_cm-1": 35, "speed_km_per_s": 3.2, "lifetime_ps": 16, "percent_of_heat": 2.8}, {"branch": 3, "at": "q = (1/9, 1/9, 0)", "equivalent_wavevectors": 4, "frequency_cm-1": 58, "speed_km_per_s": 5.8, "lifetime_ps": 10, "percent_of_heat": 2.6}, {"branch": 3, "at": "q = (1/9, 1/9, 1/5)", "equivalent_wavevectors": 8, "frequency_cm-1": 70, "speed_km_per_s": 5.3, "lifetime_ps": 6.3, "percent_of_heat": 2.6}, {"branch": 1, "at": "q = (1/9, 0, 0)", "equivalent_wavevectors": 4, "frequency_cm-1": 23, "speed_km_per_s": 3.4, "lifetime_ps": 23, "percent_of_heat": 2.3}, {"branch": 2, "at": "q = (1/9, 1/9, 1/5)", "equivalent_wavevectors": 8, "frequency_cm-1": 43, "speed_km_per_s": 3.2, "lifetime_ps": 13, "percent_of_heat": 2.0}], "heat_capacity_weighted_anharmonic_linewidth_percent_of_frequency": 4.0, "cubic_forces_at_classical_thermal_displacements_percent_of_harmonic": 21, "four_phonon_percent_of_heat_carrying_phonons_scattering": 13, "tunnelling_percent_of_conductivity": 14}, "ground_state": {"method": "r²SCAN+U", "program": "dft", "energy_above_hull_meV_per_atom": 2, "magnetic_order": "antiferromagnetic"}, "notes_on_the_results": {"notes": ["The forces are those of the antiferromagnetic state that was calculated, at 0 K. Its spins or orbitals then have less symmetry than the crystal, so the fit averages the force constants over their domains, and misses the harmonic forces by 1.4%. Heat that the spins carry is left out, and so is their scattering of phonons. That scattering would lower the lattice's part, above all where the spins are disordered. In our test at 300 K, MnF₂, MnO and MnTe, and NiO and Fe₂O₃ with a U, came out at 0.7 to 1.4 times their measured conductivities, but Cr₂O₃ at 3.4 times.", "The conductivity would be 15% higher without four-phonon scattering, and unchanged in the relaxation-time approximation.", "Our own correction for the longest sound waves, which phono3py's mesh samples poorly, gives 11% of the conductivity.", "The grains' walls are taken to scatter every phonon. The conductivity in grains includes 0.48 W/(m K) of tunnelling, which was calculated again with the walls' scattering added to the modes' widths. The values by axis within one grain include tunnelling.", "Tunnelling isn't calculated again for the mean values without four-phonon scattering and with one isotope of each element, but is held at 0.48 W/(m K).", "By the fitted force constants, the lowest optical mode at Γ is 111 cm⁻¹, moving the atoms mostly along c, with 100% of its kinetic energy on Ba; and the lowest mode of the waves that double the cell, at q = (1/2, 0, 1/2), is 79 cm⁻¹, moving the atoms mostly along c, with 68% of its kinetic energy on Ba and 26% on Ta. A mode can be low because its atoms are heavy, so these shares needn't show which atom is held most loosely.", "At 600 K its phonons are strongly damped. Heat then also shifts their frequencies, which is left out, and can change the value by a third or more.", "A separate calculation of its harmonic spectrum, by frozen waves, found no imaginary mode at its own wavevectors.", "The remaining notes are on the crystal's structure and ground state.", "In rougher runs, whose k-points may differ, another magnetic order lies only 1.7 meV per Mn above the one that is given, and has a gap in r²SCAN+U that is about 0.8 eV wider."]}, "run_times": {"this_property": ["Drawing of randomly displaced supercells: 2 s on 4 vCPUs (AMD EPYC).", "r²SCAN+U single point, 48 runs (spin-polarised): from 17 s (60 atoms, 2×2×2 k-mesh) to 1.7 min (100 atoms, 12 k-points) on 16 vCPUs (AMD EPYC), summing to 36 min.", "PBEsol+U single point, 5 runs (20 atoms, spin-polarised): from 9 s (32 k-points, light settings) to 22 s (150 k-points) on 4 vCPUs (AMD EPYC), summing to 70 s.", "PBEsol+U single point (20 atoms, 256 k-points, spin-polarised): 15 s on 16 vCPUs (AMD EPYC).", "PBEsol+U search for the lowest filling of the orbitals, 2 runs (20 atoms, 8 k-points, spin-polarised, light settings): 5 to 6 s each on 4 vCPUs (AMD EPYC).", "PBEsol+U relaxation (20 atoms, 72 k-points, spin-polarised, 6 steps): 13 s on 16 vCPUs (AMD EPYC).", "PBEsol+U single point with band energies, 3 runs (20 atoms, 150 k-points, spin-polarised): from 11 s (bands at 7 k-points) to 22 s (bands at 110 k-points) on 16 vCPUs (AMD EPYC), summing to 45 s.", "PBEsol+U DFPT permittivity and Born charges with their ground state (20 atoms, 96 k-points, further k-points of its own for the field's response, spin-polarised): 49 s on 16 vCPUs (AMD EPYC).", "phono3py and FourPhonon, phonon Boltzmann transport with three-phonon scattering and randomly sampled four-phonon processes, after a fit of force constants to given forces (10 atoms, 810 three-phonon q-points): 9.3 min on 16 vCPUs (AMD EPYC).", "Together these used 13 vCPU-hours."]}}